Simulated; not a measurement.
{"formula": "Zr3Fe7B2", "space_group": "R-3m", "property": "magnetocrystalline anisotropy and orbital moments", "method": {"name": "r²SCAN with spin–orbit coupling, in the projected form, by second variation, summed by tetrahedra, without the spins' canting", "program": "dft", "known_error": "On 20 ferromagnetic metals in our tests, given their measured structures and orders, it had the measured easy direction for 16 and the anisotropy constant within a factor of two for 10, but another order can reverse its sign. r²SCAN has no unique form for spins that can tilt. On 60 random magnets with small cells, in the DFT code but with smearing, older PAW data and coarser k-meshes, the spin–orbit part in its multicollinear form, which we trust less, differed from the projected form's by a median of 21%, and had the other sign for 6."}, "notes": ["The anisotropy is for 0 K, and includes the dipolar energy. We haven't tested the orbital moments against measurements.", "The remaining notes are on the crystal's structure and ground state.", "r²SCAN puts the magnetic metals Cr, Fe and Co too low in energy beside many of their compounds, so one that has been made can seem unstable, most of all where that element is among its competing phases.", "r²SCAN can give a metal moments that are too large, or that the real one lacks, and can choose the wrong order."], "values": {"anisotropy_constant_MJ_per_m3": 0.22, "anisotropy_energy_meV_per_magnetic_atom": 0.031, "easy_axis": "c", "direction_is_clear_of_the_k_point_error": true, "orbital_moments_μB": {"spins along c": {"Zr2": -0.016, "Fe1": 0.045, "Fe2": 0.048}, "spins along a": {"Zr2": -0.017, "Fe1": 0.048, "Fe2": 0.046}}}, "structure": {"cell": {"a": 4.997, "c": 21.504}, "sites": [["Zr", "3a", 0, 0, 0], ["Zr", "6c", 0, 0, 0.1431], ["Fe", "3b", 0, 0, 0.5], ["Fe", "18h", 0.1672, 0.8328, 0.4053], ["B", "6c", 0, 0, 0.3325]], "relaxed_in": "r²SCAN", "starting_structure": "a calculated one from the Alexandria database"}, "ground_state": {"method": "r²SCAN", "program": "dft", "energy_above_hull_meV_per_atom": 110, "magnetic_order": "antiferromagnetic"}, "notes_on_the_results": {"notes": ["In the calculated order, spins are parallel out to 2.51 Å, and opposed in all of the Fe2–Fe2 pairs at 3.10 Å and in all at 3.98 Å. An element's sites are numbered as they come in the structure. The real crystal's pattern can be another.", "Spin–orbit coupling is added to the collinear state by second variation. In r²SCAN the spin moments within atomic spheres are Zr2 ±0.62, Fe1 ±2.66, Fe2 ±2.31 μB. The magnetic atoms are taken to be those of Fe1 and Fe2.", "The easy axis is c. Spins at right angles to it, along a, cost 0.0308 meV per magnetic atom more, so K = 0.223 MJ/m³, to within about 0.054 from the k-points and how they are summed.", "In meV per magnetic atom, the energy along a less that along c is made of +0.086 from spin–orbit coupling in second variation with smearing, +0.015 from removing the smearing and −0.070 from the dipolar fields between the atoms (without a sample's shape). Half the change in each element's spin–orbit energy is Zr +0.022, Fe +0.062, B +0.000. That splits what two elements cause together equally between them, and would add up to the first part if second order were exact.", "Orbital moments are means over a site's atoms, projected on orthogonalised (Löwdin) atomic orbitals, in second variation, and positive where parallel to the atom's spin.", "The dipolar part is summed over the spin density of the run without spin–orbit coupling. It leaves out each atom's field on itself, taking an atom to be all the points that lie nearest to it. With touching spheres as the atoms, it would be −0.068 meV per magnetic atom, in place of −0.070.", "In its projected form, r²SCAN sees the spin density only along the direction that is being tested, so a tilt of the spins away from that direction has no exchange field. Symmetry lets the spins cant when they lie along some of these directions. The projected form leaves out the energy of that canting, which can exceed the whole anisotropy, and reverse its sign.", "The finest k-mesh has 1,024 points. The directions' energies are summed on it by tetrahedra, which have no smearing but converge more slowly with the k-mesh. The density, the spin and orbital moments and the elements' shares have a Gaussian smearing of 0.1 eV. The PAW data and the cutoff, of 561 eV, are the defaults of the DFT code."]}, "run_times": {"this_property": ["r²SCAN single point (24 atoms, 128 k-points, spin-polarised): 22 s on 8 vCPUs (Intel Xeon).", "NumPy and SciPy, dipolar sum over the spin density: 12 s on 8 vCPUs (Intel Xeon).", "r²SCAN single point with force-theorem magnetic anisotropy, continued from the converged state, 2 runs (24 atoms, 128 k-points, spin-polarised): 78 s and 4.0 min (1,024-point k-mesh for the non-self-consistent bands) on 8 vCPUs (Intel Xeon).", "Together these used 47 vCPU-minutes."]}}